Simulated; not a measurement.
{"formula": "MnWO4", "space_group": "P2/c", "property": "the optical frequencies, with the atoms that move in each", "method": {"name": "lattice dynamics at Γ, starting from the crystal as relaxed in PBE+U (U = 3.9 eV on Mn and 6.2 eV on W)", "program": "our DFT code", "run_in": "PBE+U", "as_run": ["Our DFT code calculated the vibrations at Γ by perturbation theory in PBE+U, for the relaxed crystal, in its magnetic order."], "in_general": "The harmonic frequencies at the zone centre of the primitive cell are calculated in the ground state's own method and magnetic order, for a metal or an insulator. They leave out the longitudinal shift, anharmonicity and the rest of the zone, so they can't show that a crystal is stable. Against 15 or more crystals' measurements, r²SCAN's and HSE06's highest frequency was typically 2 or 3% off, more if soft. Our DFT code gives the force constants, or VASP the forces on displaced atoms, from which our own scripts take them. The scripts impose the crystal's symmetry and the acoustic sum rule, and find the modes."}, "notes": ["Our DFT code calculated the vibrations at Γ by perturbation theory in PBE+U, for the relaxed crystal, in its magnetic order."], "values": {"lowest_optical_vibration_at_Γ_in_cm⁻¹": 82, "highest_vibration_at_Γ_without_the_longitudinal_shift_in_cm⁻¹": 850}, "structure": {"cell": {"a": 4.895, "b": 5.866, "c": 5.059, "beta": 91.27}, "sites": [["Mn", "2e", 0, 0.1828, 0.25], ["W", "2f", 0.5, 0.6776, 0.25], ["O", "4g", 0.2494, 0.13, 0.6064], ["O", "4g", 0.2924, 0.3971, 0.0578]], "relaxed_in": "PBE+U (U = 3.9 eV on Mn and 6.2 eV on W)", "starting_structure": "a measured one from the Crystallography Open Database"}, "notes_on_the_results": {"notes": ["Optical vibrations at Γ in cm⁻¹, each with the element that has the largest share of its kinetic energy: 82 (80% W), 121 (48% Mn), 140 (46% O), 148 (71% Mn), 153 (81% Mn), 160 (85% O), 172 (72% Mn), 178 (76% Mn), 190 (50% Mn), 234 (81% O), 251 (78% O), 251 (95% O), 262 (42% W), 271 (63% O), 281 (94% O), 296 (100% O), 314 (98% O), 327 (84% O), 336 (89% O), 385 (97% O), 397 (99% O), 419 (97% O), 469 (96% O), 484 (99% O), 520 (100% O), 522 (90% O), 627 (95% O), 634 (98% O), 664 (97% O), 725 (89% O), 734 (91% O), 821 (99% O), 850 (96% O). In a polar crystal these are the transverse frequencies.", "Each element's frequency in cm⁻¹, if one of its atoms moved in every primitive cell, all in step, with the other atoms held, as a root mean square over sites and directions: Mn 175, W 244 and O 485. The root mean square of all the frequencies at Γ, with the three acoustic ones as zero, is 415 cm⁻¹."]}, "run_times": {"this_calculation": ["Our DFT code, PBE+U DFPT Γ-point phonons with their ground state (12 atoms, 72 k-points, spin-polarised): 2.5 min on 16 vCPUs (AMD EPYC)."]}}